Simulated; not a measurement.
{"formula": "Sr5CaAl2O8F2", "space_group": "Fmm2", "property": "electric field gradients and quadrupole couplings", "method": {"name": "r²SCAN", "program": "dft", "known_error": "In our tests on 74 crystals, 83 quadrupole couplings of various elements lay typically 10% from the measured ones, and within 25% four times in five, though small ones can be far off."}, "notes": ["The gradients are for atoms at rest. Vzz is the tensor's principal value of largest size. A coupling is the size of eQVzz/h, for the isotope's tabulated quadrupole moment Q (Stone, IAEA, INDC(NDS)-0833, 2021). A site's number counts its element's sites in the structure's order.", "The remaining notes are on the crystal's structure and ground state.", "The gap in r²SCAN is typically 20 to 30% too narrow, by our tests."], "values": {"sites": {"Sr1": {"Vzz_1e21_V_per_m2": 5.13, "asymmetry": 0.09, "isotope": "87Sr", "quadrupole_coupling_size_MHz": 37.8, "highest_NQR_line_MHz": 6.3}, "Sr2": {"Vzz_1e21_V_per_m2": 4.98, "asymmetry": 0.11, "isotope": "87Sr", "quadrupole_coupling_size_MHz": 36.7, "highest_NQR_line_MHz": 6.11}, "Sr3": {"Vzz_1e21_V_per_m2": 2.18, "asymmetry": 0.43, "isotope": "87Sr", "quadrupole_coupling_size_MHz": 16.1, "highest_NQR_line_MHz": 2.64}, "Ca": {"Vzz_1e21_V_per_m2": 1.47, "asymmetry": 0.5, "isotope": "43Ca", "quadrupole_coupling_size_MHz": 1.45, "highest_NQR_line_MHz": 0.303}, "Al": {"Vzz_1e21_V_per_m2": -1.62, "asymmetry": 0.17, "Vzz_axis": "along b", "isotope": "27Al", "quadrupole_coupling_size_MHz": 5.73, "highest_NQR_line_MHz": 1.71}, "O1": {"Vzz_1e21_V_per_m2": -2.42, "asymmetry": 0.33, "isotope": "17O", "quadrupole_coupling_size_MHz": 1.5, "highest_NQR_line_MHz": 0.44}, "O2": {"Vzz_1e21_V_per_m2": -2.16, "asymmetry": 0.37, "isotope": "17O", "quadrupole_coupling_size_MHz": 1.34, "highest_NQR_line_MHz": 0.391}, "O3": {"Vzz_1e21_V_per_m2": -1.9, "asymmetry": 0.57, "isotope": "17O", "quadrupole_coupling_size_MHz": 1.17, "highest_NQR_line_MHz": 0.333}, "F": {"Vzz_1e21_V_per_m2": -0.99, "asymmetry": 0.22}}}, "structure": {"cell": {"a": 9.514, "b": 11.077, "c": 9.41}, "sites": [["Sr", "4a", 0, 0, 0], ["Sr", "8b", 0.25, 0.25, 0.0903], ["Sr", "8d", 0.1678, 0, 0.3359], ["Ca", "4a", 0, 0, 0.6623], ["Al", "8c", 0, 0.2497, 0.3366], ["O", "8c", 0, 0.1471, 0.4831], ["O", "8c", 0, 0.1466, 0.1934], ["O", "16e", 0.1418, 0.1473, 0.8327], ["F", "8d", 0.2441, 0, 0.5872]], "relaxed_in": "r²SCAN", "starting_structure": "a calculated one from the Materials Project"}, "ground_state": {"method": "r²SCAN", "program": "dft", "energy_above_hull_meV_per_atom": 9, "magnetic_order": "none"}, "notes_on_the_results": {"notes": ["By Löwdin's projections, Al's p orbital along the axis of Vzz holds 0.46 electrons, and the two across it 0.44 each on average. These counts move charge from anions to cations, so they compare only between sites with like neighbours, and to about 0.03 electron. In our tests an imbalance of under 0.2 electron followed the gradient poorly."]}, "run_times": {"this_property": ["r²SCAN single point with electric field gradients (18 atoms, 192 k-points): 27 s on 4 vCPUs (AMD EPYC).", "r²SCAN single point (18 atoms, 192 k-points): 36 s on 4 vCPUs (AMD EPYC).", "Together these used 4.2 vCPU-minutes."]}}